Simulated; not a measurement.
{"material": "amorphous SiO₂/largely crystalline HfO₂ with an oxide layer of 75% Eu and 25% Ga", "family": "dipole layers between amorphous silica and largely crystalline hafnia", "design": {"dopant": "Ga", "codopant": "Eu", "share": 75}, "added_cations_1e14_per_cm2": {"Eu": 5.44, "Ga": 1.81}, "method": "Learned potentials made this structure. NEP89 quenched the two films, and PET-MAD relaxed them, and then, with every mass set to 25 u, melted the middle of the stack at 5000 K, held it at 3200 K for 4.5 ps, cooled it to 1400 K in 9 ps and then to 100 K, and relaxed it. r²SCAN in VASP at 420 eV (PAW, Γ point, dipole correction) then relaxed it for up to 12 steps, towards 0.12 eV/Å. Atoms tagged 0 stayed where the potentials put them, and those tagged 2 moved as one body. A threshold shift is the vacuum step of a blank, which is the same stack with a layer of HfO₂, less this stack's. The learned potential is poor for open 4f shells, so it melted Y in place of Eu, and only the DFT relaxation tells the two apart. There Eu is trivalent, with its 4f electrons held in the core, so their levels are left out of the gap. Our DFT code has no PAW file of Eu, Gd or Yb with 4f in the core, so VASP calculated these cells. The undoped ones are our DFT code's.", "check_against_measurements": "This method missed its check: for six elements, differences between mean shifts were 0.32 V off, where 0.25 was allowed and predicting no change gives 0.44. That supports a large change's direction, and not its size. The other quantities are unchecked. No measured shift was compared for Eu. No measured shift was compared for Ga.", "limits": "There is no silicon channel, gate metal or fixed charge, and the layer was put at the interface by hand. The potentials have no explicit long-range electrostatics. PET-MAD's energies favour large dipoles more than r²SCAN's do, so it probably exaggerates differences between layers. The slab's free faces can set its gap. The melt's height is fixed by an assumed volume for each oxide, which the added thickness mostly repeats.", "note": "This is one small glass. Its step scatters from glass to glass by 0.6 to 1.2 V, depending on the layer, so only the mean of many is a prediction. A state's shares are of its weight inside VASP's PAW spheres, and another division would give other shares.", "zero_of_the_shifts": "The blank only adds HfO₂ to HfO₂, which should shift nothing, yet its vacuum step lies 0.26 ± 0.05 V from that of the stack with no layer, for an unknown cause. So the zero of these shifts is unsure by about that much, and those from the blank were mostly more negative than the measured ones.", "threshold_shift_of_all_cells_V": {"mean": -0.338, "standard_error": 0.074, "cells": 128, "mean_from_the_stack_with_no_layer": -0.073}, "r2SCAN": {"vacuum_step_hafnia_less_silica_eV": 0.097, "slab_gap_eV": 3.088, "highest_filled_state_shares": {"O": 0.95, "Si": 0.0, "Hf": 0.05, "Eu": 0.0, "Ga": 0.0}, "lowest_empty_state_shares": {"O": 0.39, "Si": 0.04, "Hf": 0.13, "Eu": 0.04, "Ga": 0.4}, "threshold_shift_V": -1.685, "largest_force_left_eV_per_angstrom": 0.119, "dopants": {"Eu": {"effective_coordination_number": 5.08, "oxygen_bond_angstrom": 2.282, "share_of_its_oxygens_on_Si": 0.42, "share_of_its_oxygens_on_Hf": 0.65}, "Ga": {"effective_coordination_number": 3.92, "oxygen_bond_angstrom": 1.869, "share_of_its_oxygens_on_Si": 0.57, "share_of_its_oxygens_on_Hf": 0.43}}, "Si_O_Si_bridges": 41, "oxygens_on_one_Si": 14, "O_O_bonds": 0}, "structure_from_the_learned_potentials": {"cell_angstrom": [10.5, 10.5, 29.0], "elements": "O Si O O Si O O O O O O O Si Si O O Si Si O O Si O O O O O O Si Si O Si Si O Si Si Si O Si O O O Si Si O O O O O Si Si O O Si Si O O O O O O Si O O O O Si O O O O Si O O O O Hf O O Hf O O O O O O O Hf O O O O O O Hf O O O O Hf O O O Hf Hf O O Hf Hf O O O O O O O O Hf O Hf O Hf Hf O Hf O Hf O Hf O Hf Hf O Hf O O Hf O Hf Hf O O Hf O Hf O Eu O O Eu Eu Ga O O O O Ga O Eu O Eu O Eu O O", "tags": "11101010001001110000010010011111101100010101111100010010000101001011001012222211221111222121212211221211112221111112122212222121211121212221121111111111111111111111", "positions_angstrom": [[2.668, 3.316, 10.159], [1.6, 8.35, 11.771], [7.77, 1.078, 9.839], [10.174, 3.996, 5.172], [7.398, 3.682, 12.73], [6.128, 1.006, 5.65], [5.027, 2.151, 9.593], [4.032, 7.667, 8.273], [0.287, 7.834, 7.488], [8.171, 8.088, 7.837], [5.971, 3.309, 13.31], [9.475, 1.37, 5.563], [5.433, 10.312, 6.544], [4.104, 3.557, 9.354], [9.653, 8.667, 9.829], [9.152, 10.455, 11.701], [9.619, 8.668, 8.237], [2.504, 10.096, 6.805], [2.319, 4.42, 5.55], [2.261, 8.677, 6.003], [0.765, 8.012, 5.943], [6.745, 6.758, 9.879], [1.303, 0.606, 6.432], [10.314, 9.224, 5.332], [8.008, 8.055, 11.995], [5.412, 8.695, 6.226], [7.575, 3.194, 5.474], [1.819, 5.765, 12.922], [2.388, 0.172, 13.426], [7.207, 5.01, 11.741], [5.974, 5.78, 10.924], [7.918, 0.969, 11.475], [10.471, 4.08, 9.678], [4.936, 7.294, 6.969], [5.295, 7.289, 13.553], [1.218, 3.897, 10.723], [6.409, 2.52, 7.776], [6.594, 1.3, 8.837], [6.242, 6.45, 7.416], [0.731, 2.987, 11.972], [8.523, 5.543, 8.396], [9.225, 8.849, 11.383], [10.264, 0.127, 6.216], [6.549, 0.469, 12.125], [1.574, 5.355, 11.36], [3.883, 0.685, 12.927], [6.635, 6.755, 14.241], [4.158, 7.146, 14.731], [9.132, 2.937, 5.88], [0.816, 5.0, 5.804], [6.099, 10.469, 8.027], [2.159, 8.087, 10.275], [6.217, 2.586, 6.151], [9.75, 4.507, 8.269], [2.3, 7.326, 12.806], [9.269, 3.171, 7.484], [0.504, 5.069, 7.402], [4.152, 6.164, 6.092], [0.719, 6.55, 5.24], [4.434, 9.389, 10.333], [3.755, 4.588, 6.323], [5.329, 6.14, 17.233], [2.544, 9.824, 8.398], [3.454, 4.271, 7.887], [0.012, 8.11, 12.1], [7.463, 6.754, 8.409], [4.966, 4.743, 10.162], [8.218, 2.477, 11.967], [3.888, 0.28, 6.403], [4.923, 3.544, 5.824], [3.334, 8.735, 9.332], [9.679, 10.195, 7.679], [2.776, 8.454, 17.88], [2.851, 2.409, 21.808], [0.125, 2.4, 22.003], [4.255, 7.65, 22.298], [2.883, 0.652, 23.759], [8.134, 0.652, 23.76], [2.054, 1.895, 16.298], [1.403, 0.094, 19.547], [0.119, 5.897, 22.007], [8.129, 4.151, 23.774], [1.923, 6.722, 16.261], [0.356, 0.826, 16.618], [8.649, 1.997, 17.745], [1.845, 2.432, 18.264], [9.502, 4.147, 22.299], [2.879, 4.149, 23.769], [0.444, 0.646, 23.818], [1.822, 9.93, 12.108], [2.842, 5.895, 21.811], [6.57, 10.298, 18.722], [8.092, 5.895, 21.813], [8.626, 5.966, 19.601], [8.101, 2.411, 21.813], [0.125, 9.395, 22.0], [5.32, 9.119, 16.197], [4.383, 7.602, 20.071], [1.592, 2.4, 23.391], [8.131, 7.648, 23.764], [7.505, 7.514, 18.59], [5.69, 7.655, 23.828], [4.965, 5.848, 19.234], [5.379, 0.627, 17.396], [10.289, 5.952, 18.203], [9.248, 4.092, 20.13], [4.255, 4.151, 22.298], [6.843, 2.403, 23.395], [5.371, 9.4, 22.007], [3.43, 0.368, 16.749], [9.101, 0.71, 20.149], [8.865, 6.555, 15.552], [9.313, 7.738, 20.255], [4.273, 4.117, 20.198], [1.794, 1.568, 14.042], [0.44, 7.648, 23.823], [8.769, 0.62, 16.204], [5.695, 0.651, 23.821], [9.507, 7.646, 22.296], [5.688, 4.151, 23.827], [8.169, 9.312, 19.518], [4.26, 0.653, 22.295], [2.879, 7.648, 23.766], [6.839, 5.9, 23.399], [5.376, 2.404, 22.006], [10.467, 0.997, 18.658], [5.368, 5.903, 22.012], [3.333, 8.65, 15.993], [2.849, 9.399, 21.81], [1.648, 6.734, 18.458], [10.341, 2.903, 13.785], [0.395, 5.599, 13.713], [1.591, 9.396, 23.391], [3.092, 5.396, 18.319], [8.101, 9.398, 21.811], [3.419, 2.407, 19.586], [0.437, 4.147, 23.825], [9.512, 0.648, 22.293], [6.841, 9.4, 23.393], [4.011, 0.567, 20.121], [5.048, 2.32, 18.367], [1.587, 5.895, 23.395], [6.846, 4.934, 19.329], [2.836, 9.259, 19.778], [0.696, 3.433, 15.528], [7.07, 7.406, 16.464], [5.13, 6.63, 12.06], [2.951, 4.872, 13.654], [3.898, 2.916, 13.511], [8.706, 6.502, 13.386], [4.992, 10.094, 11.867], [2.352, 9.595, 14.609], [8.627, 4.178, 13.704], [1.563, 7.773, 20.056], [9.281, 1.441, 14.474], [6.369, 9.891, 14.762], [3.608, 3.104, 15.653], [3.686, 5.304, 16.071], [6.548, 0.985, 15.787], [7.612, 2.747, 19.598], [7.983, 9.335, 15.391], [0.078, 5.502, 16.013], [9.326, 9.868, 17.961], [5.408, 8.965, 13.366]]}, "structure_after_r2SCAN": {"cell_angstrom": [10.5, 10.5, 29.0], "elements": "O Si O O Si O O O O O O O Si Si O O Si Si O O Si O O O O O O Si Si O Si Si O Si Si Si O Si O O O Si Si O O O O O Si Si O O Si Si O O O O O O Si O O O O Si O O O O Si O O O O Hf O O Hf O O O O O O O Hf O O O O O O Hf O O O O Hf O O O Hf Hf O O Hf Hf O O O O O O O O Hf O Hf O Hf Hf O Hf O Hf O Hf O Hf Hf O Hf O O Hf O Hf Hf O O Hf O Hf O Eu O O Eu Eu Ga O O O O Ga O Eu O Eu O Eu O O", "tags": "11101010001001110000010010011111101100010101111100010010000101001011001012222211221111222121212211221211112221111112122212222121211121212221121111111111111111111111", "positions_angstrom": [[2.733, 3.222, 10.097], [1.659, 8.26, 11.707], [7.769, 0.984, 9.814], [10.174, 3.996, 5.172], [7.595, 3.628, 12.663], [6.128, 1.006, 5.65], [5.088, 2.09, 9.598], [4.032, 7.667, 8.273], [0.287, 7.834, 7.488], [8.171, 8.088, 7.837], [6.171, 3.279, 13.256], [9.475, 1.37, 5.563], [5.433, 10.312, 6.544], [4.154, 3.513, 9.318], [9.718, 8.601, 9.812], [9.29, 10.411, 11.624], [9.619, 8.668, 8.237], [2.504, 10.096, 6.805], [2.319, 4.42, 5.55], [2.261, 8.677, 6.003], [0.765, 8.012, 5.943], [6.768, 6.746, 9.871], [1.303, 0.606, 6.432], [10.314, 9.224, 5.332], [8.063, 8.041, 11.957], [5.412, 8.695, 6.226], [7.575, 3.194, 5.474], [2.002, 5.672, 12.799], [2.524, 0.032, 13.306], [7.369, 4.914, 11.618], [6.091, 5.678, 10.884], [8.036, 0.9, 11.438], [10.494, 4.058, 9.651], [4.936, 7.294, 6.969], [5.515, 7.151, 13.485], [1.284, 3.839, 10.64], [6.409, 2.52, 7.776], [6.594, 1.3, 8.837], [6.242, 6.45, 7.416], [0.834, 2.903, 11.866], [8.523, 5.543, 8.396], [9.302, 8.8, 11.361], [10.264, 0.127, 6.216], [6.709, 0.363, 12.174], [1.699, 5.292, 11.234], [4.023, 0.498, 12.799], [6.839, 6.582, 14.162], [4.358, 7.021, 14.621], [9.132, 2.937, 5.88], [0.816, 5.0, 5.804], [6.099, 10.469, 8.027], [2.165, 8.009, 10.194], [6.217, 2.586, 6.151], [9.75, 4.507, 8.269], [2.421, 7.251, 12.702], [9.269, 3.171, 7.484], [0.504, 5.069, 7.402], [4.152, 6.164, 6.092], [0.719, 6.55, 5.24], [4.468, 9.333, 10.286], [3.755, 4.588, 6.323], [5.729, 5.908, 17.093], [2.544, 9.824, 8.398], [3.454, 4.271, 7.887], [0.077, 8.014, 12.064], [7.463, 6.754, 8.409], [5.064, 4.659, 10.11], [8.339, 2.412, 11.858], [3.888, 0.28, 6.403], [4.923, 3.544, 5.824], [3.335, 8.719, 9.313], [9.679, 10.195, 7.679], [3.244, 8.242, 17.713], [3.404, 2.197, 21.557], [0.679, 2.189, 21.752], [4.808, 7.439, 22.047], [3.437, 0.44, 23.508], [8.688, 0.441, 23.508], [2.393, 1.711, 16.089], [1.949, 0.005, 19.306], [0.672, 5.686, 21.756], [8.682, 3.94, 23.523], [2.222, 6.543, 16.171], [0.73, 0.597, 16.386], [9.107, 1.764, 17.549], [2.255, 2.274, 18.014], [10.055, 3.936, 22.048], [3.432, 3.938, 23.518], [0.998, 0.434, 23.567], [1.858, 9.841, 12.01], [3.396, 5.683, 21.56], [7.087, 10.109, 18.399], [8.646, 5.684, 21.562], [9.056, 5.756, 19.448], [8.655, 2.2, 21.562], [0.679, 9.184, 21.748], [5.636, 8.994, 15.978], [4.865, 7.407, 19.858], [2.146, 2.188, 23.14], [8.685, 7.437, 23.513], [7.845, 7.316, 18.567], [6.244, 7.444, 23.577], [5.411, 5.631, 19.072], [5.753, 0.413, 17.188], [10.722, 5.774, 18.133], [9.716, 3.887, 19.908], [4.808, 3.94, 22.047], [7.397, 2.192, 23.144], [5.925, 9.188, 21.755], [3.771, 0.182, 16.534], [9.608, 0.465, 19.93], [9.147, 6.471, 15.489], [9.813, 7.543, 20.013], [4.78, 3.852, 19.964], [1.954, 1.448, 13.862], [0.994, 7.437, 23.572], [9.142, 0.387, 16.038], [6.248, 0.44, 23.57], [10.06, 7.435, 22.044], [6.241, 3.94, 23.576], [8.634, 9.093, 19.347], [4.814, 0.442, 22.043], [3.433, 7.437, 23.515], [7.392, 5.689, 23.147], [5.93, 2.192, 21.754], [10.905, 0.76, 18.42], [5.922, 5.692, 21.761], [3.627, 8.56, 15.828], [3.403, 9.187, 21.559], [2.078, 6.553, 18.331], [10.564, 2.776, 13.711], [0.61, 5.448, 13.609], [2.145, 9.184, 23.14], [3.505, 5.208, 18.2], [8.655, 9.187, 21.56], [3.832, 2.183, 19.357], [0.991, 3.936, 23.574], [10.065, 0.436, 22.042], [7.395, 9.189, 23.142], [4.547, 0.37, 19.855], [5.391, 2.127, 18.067], [2.141, 5.684, 23.144], [7.296, 4.727, 19.118], [3.304, 9.096, 19.562], [0.974, 3.238, 15.418], [7.359, 7.335, 16.418], [5.247, 6.477, 12.025], [3.165, 4.79, 13.468], [4.073, 2.805, 13.194], [8.954, 6.441, 13.319], [5.176, 9.934, 11.8], [2.523, 9.452, 14.482], [8.843, 4.071, 13.622], [2.023, 7.652, 19.881], [9.532, 1.284, 14.322], [6.714, 9.787, 14.527], [3.887, 2.894, 15.367], [4.026, 5.099, 15.932], [6.924, 0.83, 15.623], [7.995, 2.528, 19.39], [8.331, 9.174, 15.122], [0.358, 5.325, 15.95], [9.782, 9.612, 17.756], [5.622, 8.808, 13.257]]}, "run_times": ["melt and quench of 2 cells with the learned potential PET-MAD, 64 runs (164 atoms): 2,820 to 4,438 s each on 4 vCPUs (AMD EPYC, Intel Xeon).", "r²SCAN relaxation in VASP, 128 runs (164 atoms): 998 to 4,667 s each on 16 vCPUs (AMD EPYC, Intel Xeon).", "HSE06 single point in VASP, 4 runs (164 atoms): 1,735 to 1,908 s each on 16 vCPUs (AMD EPYC, Intel Xeon)."]}